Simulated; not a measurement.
{"formula": "ThNiAl", "space_group": "P-62m", "property": "orbital make-up of the electronic states", "method": {"name": "r²SCAN, with Löwdin's projections of the states", "program": "our DFT code", "known_error": "In our tests on 61 crystals, our DFT code and VASP agreed within 0.05 eV on a centre and 1 point on a share nine times in ten, but another choice of orbitals often changes a share by 10 to 60% of itself, and typically moves a centre by 0.1 eV, or by 0.3 for an early metal's d and 0.7 for a metal's p."}, "notes": ["Our DFT code projects the states on free atoms' orbitals, made orthogonal by Löwdin's method, and our own script averages over energy, so counts and shares are approximate.", "A shell's centre is the mean energy of the middle 80% of its filled states, over all its element's atoms, and its marks are the means around their 10% and 90% points. Its count includes its share of the bonds, so a formally empty shell has one too.", "Energies are from the Fermi level, and states are counted down to −12 eV, or −17 for Th 6d and Al 3p. A shell may have gaps between its marks, so its centre is a mean and needn't be a level. Weight in a distant band can pull a mark far out, and the centre too.", "Densities of states are of both spins, and are converged to about 5%, except beside narrow peaks and in dips. Those at the Fermi level are averaged over about 0.1 eV, so beside a steep edge they take in its tail.", "The rest of the states lies in shells that aren't named, such as most elements' outer s, or in no orbital, as between the atoms. Most metals' empty p shells aren't projected on, so their neighbours' counts and shares take in part of that weight.", "The d shell of Th is wide enough to take in part of the neighbours' states, so its weight in the filled states and at the Fermi level can be too high.", "The f shell of Th is empty in the free atom, so its count is mixed in from other states, and its weight in the filled states and at the Fermi level depends much on the projection.", "These states are calculated without spin–orbit coupling, which would split Th 5f and Th 6d."], "structure": {"cell": {"a": 7.025, "c": 4.07}, "sites": [["Th", "3f", 0.4235, 0, 0], ["Ni", "1a", 0, 0, 0], ["Ni", "2d", "1/3", "2/3", 0.5], ["Al", "3g", 0.7728, 0, 0.5]], "relaxed_in": "r²SCAN", "starting_structure": "a calculated one from the Materials Project"}, "values": {"filled_shells": {"Th 6d": {"electrons_per_atom": 3.0, "centre_eV": -2.55, "lower_mark_eV": -5.1, "upper_mark_eV": -0.5}, "Th 5f": {"electrons_per_atom": 0.6, "centre_eV": -1.61, "lower_mark_eV": -3.4, "upper_mark_eV": -0.3}, "Ni 3d": {"electrons_per_atom": 8.8, "centre_eV": -2.29, "lower_mark_eV": -3.1, "upper_mark_eV": -1.4}, "Al 3p": {"electrons_per_atom": 2.2, "centre_eV": -2.6, "lower_mark_eV": -5.8, "upper_mark_eV": -0.5}}, "states_at_the_fermi_level_per_eV_per_atom": 0.37, "mean_states_per_eV_per_atom_in_ranges_from_the_fermi_level": {"−1.5 to 0 eV": 0.72, "−0.3 to 0 eV": 0.47, "0 to 0.3 eV": 0.41, "0 to 1.5 eV": 0.68}, "shares_at_the_fermi_level_percent": {"Th 6d": 41, "Al 3p": 18, "Ni 3d": 18, "Th 5f": 12, "the rest": 11}, "states_at_the_fermi_level_per_eV_per_atom_of_its_element": {"Th 6d": 0.44, "Th 5f": 0.13, "Ni 3d": 0.2, "Al 3p": 0.2}}, "ground_state": {"method": "r²SCAN", "program": "our DFT code", "energy_above_hull_meV_per_atom": 0, "magnetic_order": "none"}, "notes_on_the_results": {"notes": ["Within 1.5 eV of the Fermi level the density of states, per eV and atom and averaged over about 0.1 eV, is highest (1.13) at the upper end of that range. Within 1.5 eV of the Fermi level it is lowest (0.33) at +0.05 eV."]}, "run_times": {"this_property": ["Our DFT code, r²SCAN single point with density of states (9 atoms, 324 k-points, 1,936-point k-mesh for the density of states): 22 s on 16 vCPUs (AMD EPYC)."]}}